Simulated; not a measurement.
{"material": "amorphous SiO₂/largely crystalline HfO₂ with an oxide layer of 50% Ce and 50% Yb, at 3.6×10¹⁴ cations/cm²", "family": "thinner and thicker dipole layers between amorphous silica and largely crystalline hafnia", "design": {"dopant": "Ce", "codopant": "Yb", "share": 50, "cations": 4}, "added_cations_1e14_per_cm2": {"Ce": 1.81, "Yb": 1.81}, "method": "Learned potentials made this structure. NEP89 quenched the two films, and PET-MAD relaxed them, and then, with every mass set to 25 u, melted the middle of the stack at 5000 K, held it at 3200 K for 4.5 ps, cooled it to 1400 K in 9 ps and then to 100 K, and relaxed it. r²SCAN in VASP at 420 eV (PAW, Γ point, dipole correction) then relaxed it for up to 12 steps, towards 0.12 eV/Å. Atoms tagged 0 stayed where the potentials put them, and those tagged 2 moved as one body. A threshold shift is the vacuum step of a blank, which is the same stack with a layer of HfO₂, less this stack's. The learned potential is poor for open 4f shells, so it melted Lu in place of Yb, and only the DFT relaxation tells the two apart. There Yb is trivalent, with its 4f electrons held in the core, so their levels are left out of the gap. Our DFT code has no PAW file of Eu, Gd or Yb with 4f in the core, so VASP calculated these cells. The undoped ones are our DFT code's. The blank's layer has as many cations as this one. What HSE06 adds to the blank is taken from a blank with eight. No cell was tested for whether bonds still join the silica to the hafnia.", "check_against_measurements": "At this dose the method failed its check. With La, Al and Y, mean shifts from the blank were 0.165 V off, where predicting no shift gives 0.166, though the three came out in the measured order. From the stack with no layer, which wasn't the check's zero, they were 0.05 V off. The measured values were interpolated or scaled from other doses, and the other elements and quantities are unchecked at this one. No measured shift was compared for Ce. No measured shift was compared for Yb.", "limits": "There is no silicon channel, gate metal or fixed charge, and the layer was put at the interface by hand. The potentials have no explicit long-range electrostatics. PET-MAD's energies favour large dipoles more than r²SCAN's do, so it probably exaggerates differences between layers. The slab's free faces can set its gap. The melt's height is fixed by an assumed volume for each oxide, which the added thickness mostly repeats.", "note": "This is one small glass. Its step scatters from glass to glass by 0.6 to 1.2 V, depending on the layer, so only the mean of many is a prediction. A state's shares are of its weight inside VASP's PAW spheres, and another division would give other shares.", "zero_of_the_shifts": "The blank only adds HfO₂ to HfO₂, which should shift nothing, yet its vacuum step lies 0.21 ± 0.05 V from that of the stack with no layer, for an unknown cause. So the zero of these shifts is unsure by about that much, and those from the blank were mostly more negative than the measured ones.", "threshold_shift_of_all_cells_V": {"mean": -0.228, "standard_error": 0.074, "cells": 122, "mean_from_the_stack_with_no_layer": -0.015}, "r2SCAN": {"vacuum_step_hafnia_less_silica_eV": -1.326, "slab_gap_eV": 1.532, "highest_filled_state_shares": {"Si": 0.0, "O": 0.88, "Hf": 0.06, "Yb": 0.06, "Ce": 0.0}, "lowest_empty_state_shares": {"Si": 0.0, "O": 0.01, "Hf": 0.0, "Yb": 0.0, "Ce": 0.99}, "threshold_shift_V": -0.251, "largest_force_left_eV_per_angstrom": 0.098, "dopants": {"Ce": {"effective_coordination_number": 4.59, "oxygen_bond_angstrom": 2.208, "share_of_its_oxygens_on_Si": 0.64, "share_of_its_oxygens_on_Hf": 0.36}, "Yb": {"effective_coordination_number": 5.66, "oxygen_bond_angstrom": 2.212, "share_of_its_oxygens_on_Si": 0.2, "share_of_its_oxygens_on_Hf": 0.8}}, "Si_O_Si_bridges": 41, "oxygens_on_one_Si": 14, "O_O_bonds": 0}, "structure_from_the_learned_potentials": {"cell_angstrom": [10.5, 10.5, 28.0], "elements": "Si O O O O Si O Si O O O O O O O O Si O O O O Si Si O Si Si Si Si O O O O O O O O O Si O O O Si Si O O O Si O Si Si Si Si O O Si O O O O O O O Si Si O O Si Si O Si O O O O O O O Hf O O O O O O Hf Hf Hf Hf Hf Hf Hf O O Hf Hf Hf Hf Hf Hf Hf Hf Hf Hf O O O O O Hf O O O Hf O O Hf O O O O O O O O O O O O O Hf O O Hf O O O O O Hf O O O O O O Yb O Ce O O O O Yb Ce O", "tags": "00000110011001011111111110001000100000011011111001110100100101001111111022111212111212111222212111111221221221112122111222122212221122221112211211111111111", "positions_angstrom": [[9.438, 1.567, 7.489], [3.667, 6.087, 7.648], [10.252, 8.343, 5.868], [7.912, 2.169, 7.642], [0.241, 3.894, 8.77], [4.987, 7.465, 13.451], [2.54, 3.027, 13.138], [0.986, 3.529, 7.396], [6.335, 0.138, 7.403], [6.683, 4.953, 10.811], [4.611, 2.663, 11.491], [3.45, 8.221, 9.171], [4.907, 9.695, 5.511], [3.948, 8.683, 17.155], [9.073, 8.654, 8.367], [0.038, 3.022, 13.545], [10.286, 3.356, 15.133], [5.742, 0.305, 11.609], [9.452, 4.714, 15.22], [6.252, 10.287, 14.262], [3.841, 3.525, 16.956], [6.306, 6.504, 10.755], [8.744, 0.933, 16.407], [5.992, 7.018, 12.247], [10.066, 4.889, 9.869], [6.342, 1.71, 7.758], [2.511, 9.424, 8.581], [1.383, 8.343, 6.072], [9.117, 10.179, 15.395], [2.467, 2.821, 7.519], [5.47, 8.047, 7.452], [5.261, 2.635, 6.942], [7.173, 2.509, 11.685], [9.355, 0.16, 6.708], [1.267, 4.969, 6.722], [10.402, 2.577, 6.633], [9.43, 6.233, 9.108], [3.481, 10.419, 5.923], [10.253, 1.352, 8.883], [1.73, 10.304, 9.7], [5.105, 6.451, 9.711], [2.72, 5.62, 6.402], [4.125, 2.6, 13.034], [8.951, 3.872, 10.462], [5.96, 1.806, 9.354], [7.359, 7.527, 10.071], [1.199, 2.077, 12.875], [7.583, 8.795, 6.123], [6.082, 9.27, 6.588], [5.897, 1.797, 10.963], [5.171, 10.379, 13.093], [8.896, 7.639, 9.608], [2.229, 6.995, 5.638], [9.96, 10.486, 11.172], [9.071, 9.065, 6.779], [2.196, 9.582, 5.353], [1.081, 1.898, 11.252], [1.453, 8.596, 7.678], [3.56, 4.339, 5.735], [9.727, 7.973, 10.97], [3.37, 10.364, 7.563], [0.347, 5.406, 11.198], [4.518, 7.212, 8.46], [3.714, 2.834, 6.422], [7.237, 8.756, 16.856], [1.187, 3.39, 15.996], [9.63, 9.186, 12.069], [7.769, 4.009, 11.537], [3.883, 6.343, 13.659], [0.503, 0.772, 10.211], [4.148, 1.06, 13.523], [3.457, 1.497, 5.492], [0.337, 9.865, 20.621], [3.841, 2.091, 20.829], [2.168, 6.0, 18.801], [0.495, 6.169, 16.993], [2.104, 8.316, 15.306], [7.34, 0.618, 22.209], [5.666, 0.729, 18.772], [7.336, 9.864, 20.622], [3.784, 6.176, 16.721], [5.521, 5.981, 18.673], [9.181, 0.619, 17.962], [5.588, 7.025, 22.64], [7.398, 4.755, 18.463], [3.839, 0.617, 22.208], [7.624, 8.916, 14.633], [7.327, 10.007, 18.492], [0.824, 9.713, 14.993], [2.088, 8.456, 21.105], [9.089, 3.209, 21.125], [9.086, 4.583, 22.594], [2.089, 1.768, 22.645], [2.084, 7.515, 17.182], [5.588, 8.455, 21.105], [0.434, 10.077, 18.469], [2.226, 2.094, 17.296], [5.594, 2.241, 17.321], [5.566, 7.428, 17.225], [3.802, 4.903, 18.52], [3.896, 10.12, 18.529], [7.337, 5.875, 22.219], [3.838, 5.876, 22.219], [5.709, 8.672, 18.952], [9.087, 7.024, 22.64], [5.587, 9.83, 22.572], [9.292, 2.26, 15.768], [2.086, 4.583, 22.594], [5.589, 3.207, 21.126], [0.133, 8.7, 13.262], [9.057, 8.809, 18.981], [0.303, 8.742, 16.971], [0.338, 5.874, 22.218], [5.611, 3.415, 18.982], [3.836, 4.615, 20.64], [0.339, 0.618, 22.208], [7.143, 0.948, 16.731], [2.133, 0.754, 18.857], [5.945, 7.474, 14.819], [0.337, 4.616, 20.638], [5.588, 4.583, 22.593], [7.338, 4.617, 20.639], [2.055, 8.72, 18.913], [0.338, 2.094, 20.829], [9.091, 9.828, 22.573], [2.087, 7.024, 22.638], [1.267, 0.711, 13.71], [3.838, 7.339, 20.823], [0.337, 7.338, 20.821], [9.088, 8.454, 21.105], [1.954, 3.439, 18.86], [8.678, 7.144, 14.795], [2.09, 3.207, 21.125], [9.089, 1.767, 22.647], [7.338, 7.338, 20.822], [7.34, 2.093, 20.831], [1.013, 0.614, 16.596], [7.269, 6.178, 16.912], [0.278, 4.913, 18.579], [5.591, 1.768, 22.647], [2.089, 9.83, 22.573], [9.06, 6.006, 18.769], [9.125, 3.545, 18.905], [3.833, 9.864, 20.62], [3.92, 1.028, 16.973], [7.416, 5.162, 15.007], [8.181, 9.217, 12.744], [10.187, 6.118, 13.156], [1.326, 5.602, 14.138], [4.427, 8.933, 13.044], [6.872, 3.718, 16.694], [8.158, 4.775, 12.917], [9.135, 7.356, 17.15], [3.122, 4.847, 14.902], [4.837, 3.624, 14.069]]}, "structure_after_r2SCAN": {"cell_angstrom": [10.5, 10.5, 28.0], "elements": "Si O O O O Si O Si O O O O O O O O Si O O O O Si Si O Si Si Si Si O O O O O O O O O Si O O O Si Si O O O Si O Si Si Si Si O O Si O O O O O O O Si Si O O Si Si O Si O O O O O O O Hf O O O O O O Hf Hf Hf Hf Hf Hf Hf O O Hf Hf Hf Hf Hf Hf Hf Hf Hf Hf O O O O O Hf O O O Hf O O Hf O O O O O O O O O O O O O Hf O O Hf O O O O O Hf O O O O O O Yb O Ce O O O O Yb Ce O", "tags": "00000110011001011111111110001000100000011011111001110100100101001111111022111212111212111222212111111221221221112122111222122212221122221112211211111111111", "positions_angstrom": [[9.438, 1.567, 7.489], [3.667, 6.087, 7.648], [10.252, 8.343, 5.868], [7.912, 2.169, 7.642], [0.241, 3.894, 8.77], [4.982, 7.509, 13.356], [2.636, 3.096, 13.076], [0.986, 3.529, 7.396], [6.335, 0.138, 7.403], [6.674, 4.939, 10.794], [4.647, 2.698, 11.416], [3.45, 8.221, 9.171], [4.907, 9.695, 5.511], [4.083, 8.707, 16.916], [9.073, 8.654, 8.367], [0.134, 3.125, 13.425], [10.34, 3.458, 15.003], [5.729, 0.307, 11.526], [9.473, 4.796, 15.114], [6.287, 10.288, 14.154], [3.931, 3.552, 16.711], [6.316, 6.495, 10.723], [8.848, 0.972, 16.171], [6.038, 7.058, 12.202], [10.07, 4.892, 9.841], [6.342, 1.71, 7.758], [2.511, 9.424, 8.581], [1.383, 8.343, 6.072], [9.211, 10.216, 15.165], [2.467, 2.821, 7.519], [5.47, 8.047, 7.452], [5.261, 2.635, 6.942], [7.198, 2.494, 11.661], [9.355, 0.16, 6.708], [1.267, 4.969, 6.722], [10.402, 2.577, 6.633], [9.43, 6.233, 9.108], [3.481, 10.419, 5.923], [10.253, 1.352, 8.883], [1.762, 10.325, 9.696], [5.106, 6.442, 9.699], [2.72, 5.62, 6.402], [4.221, 2.67, 12.969], [8.954, 3.867, 10.405], [5.972, 1.824, 9.33], [7.378, 7.511, 10.054], [1.286, 2.174, 12.762], [7.583, 8.795, 6.123], [6.082, 9.27, 6.588], [5.918, 1.804, 10.92], [5.178, 10.408, 13.016], [8.904, 7.64, 9.587], [2.229, 6.995, 5.638], [10.032, 10.564, 11.167], [9.071, 9.065, 6.779], [2.196, 9.582, 5.353], [1.162, 2.002, 11.146], [1.453, 8.596, 7.678], [3.56, 4.339, 5.735], [9.778, 8.011, 10.905], [3.37, 10.364, 7.563], [0.361, 5.419, 11.152], [4.518, 7.212, 8.46], [3.714, 2.834, 6.422], [7.369, 8.781, 16.627], [1.191, 3.492, 15.946], [9.672, 9.235, 11.983], [7.782, 3.995, 11.478], [3.871, 6.381, 13.467], [0.56, 0.826, 10.18], [4.229, 1.138, 13.486], [3.457, 1.497, 5.492], [0.481, 9.902, 20.325], [3.985, 2.128, 20.533], [2.298, 6.025, 18.529], [0.66, 6.228, 16.724], [2.247, 8.389, 15.07], [7.484, 0.656, 21.914], [5.782, 0.76, 18.5], [7.479, 9.901, 20.327], [3.91, 6.212, 16.49], [5.642, 6.004, 18.424], [9.297, 0.639, 17.718], [5.731, 7.062, 22.345], [7.545, 4.766, 18.203], [3.983, 0.654, 21.912], [7.678, 8.962, 14.484], [7.45, 10.046, 18.237], [0.936, 9.766, 14.801], [2.232, 8.493, 20.81], [9.232, 3.246, 20.829], [9.23, 4.62, 22.298], [2.233, 1.806, 22.349], [2.217, 7.573, 16.93], [5.732, 8.492, 20.809], [0.55, 10.112, 18.209], [2.342, 2.117, 17.085], [5.698, 2.258, 17.063], [5.691, 7.454, 17.005], [3.934, 4.937, 18.267], [4.026, 10.158, 18.258], [7.481, 5.912, 21.924], [3.981, 5.913, 21.923], [5.846, 8.716, 18.687], [9.231, 7.061, 22.344], [5.73, 9.867, 22.276], [9.36, 2.306, 15.533], [2.23, 4.62, 22.298], [5.733, 3.244, 20.83], [0.178, 8.732, 13.164], [9.195, 8.835, 18.699], [0.425, 8.789, 16.703], [0.481, 5.912, 21.922], [5.747, 3.438, 18.706], [3.98, 4.652, 20.344], [0.483, 0.656, 21.912], [7.251, 0.979, 16.495], [2.26, 0.785, 18.605], [5.954, 7.498, 14.712], [0.481, 4.654, 20.343], [5.732, 4.62, 22.298], [7.482, 4.654, 20.343], [2.178, 8.766, 18.633], [0.482, 2.131, 20.534], [9.235, 9.865, 22.277], [2.231, 7.062, 22.343], [1.357, 0.784, 13.549], [3.982, 7.376, 20.528], [0.481, 7.375, 20.526], [9.232, 8.491, 20.81], [2.111, 3.466, 18.63], [8.7, 7.178, 14.574], [2.234, 3.244, 20.829], [9.233, 1.804, 22.351], [7.482, 7.375, 20.526], [7.484, 2.13, 20.535], [1.104, 0.676, 16.376], [7.389, 6.206, 16.701], [0.438, 4.918, 18.271], [5.735, 1.805, 22.352], [2.233, 9.867, 22.278], [9.229, 5.993, 18.48], [9.255, 3.552, 18.619], [3.977, 9.901, 20.324], [4.025, 1.06, 16.719], [7.402, 5.156, 14.828], [8.207, 9.264, 12.603], [10.2, 6.195, 13.062], [1.353, 5.57, 14.0], [4.414, 8.976, 12.964], [6.956, 3.738, 16.444], [8.217, 4.786, 12.822], [9.272, 7.367, 16.906], [3.163, 4.91, 14.76], [4.965, 3.716, 13.956]]}, "run_times": ["melt and quench of 2 cells with the learned potential PET-MAD, 64 runs (155 atoms): 1,972 to 4,486 s each on 4 vCPUs (AMD EPYC, Intel Xeon).", "r²SCAN relaxation in VASP, 128 runs (155 atoms): 1,279 to 12,850 s each on 16 vCPUs (AMD EPYC, Intel Xeon).", "HSE06 single point in VASP, 4 runs (155 atoms): 1,274 to 2,523 s each on 16 vCPUs (AMD EPYC, Intel Xeon)."]}